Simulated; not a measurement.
{"formula": "KLi3Pa2S6", "space_group": "C2/m", "property": "relaxed structure and formation energy", "method": {"name": "r²SCAN", "program": "dft", "known_error": "On compounds of Pa to Cm in our tests, with or without rVV10, it missed over 50 measured formation enthalpies by 0.07 to 0.08 eV per atom and 147 volumes by 2.2% on average. Its competing phases and elements may have used any of our builds. Put on one zero, their energies agreed within 0.13 meV per atom in nine of ten, but about one magnetic run in fifty ended in another state."}, "notes": ["The values with spin–orbit coupling rest on a further run, with no atom moved and the spins started along c. All the others leave it out. With Pa to Cm we haven't tested the coupling's effect on the formation energy against measurement, and it can differ much between functionals and between programs.", "The hull is built from a list of measured and predicted phases of these elements, in the same method. Most of those were relaxed by a learned potential and then loosely by DFT, which in a few left the potential's cell as it was.", "In our tests the cohesive energies of Th to Cm missed by up to 1 eV per atom.", "A label such as Li1 counts that element's sites, in the structure's order.", "The formation energy is relative to bcc K, bcc Li, tetragonal Pa and orthorhombic S₈.", "Our list of phases has no other structure of this formula, so none was compared.", "Few compounds of Pa have been made, so a missing competing phase is likelier than usual.", "A partly filled 5f shell has several states in r²SCAN, and a calculation can end in one that is up to 0.1 eV per atom above the lowest, with another gap and another ranking of the magnetic orders.", "The moments on protactinium are the spins alone, without the orbital moment, which opposes the spin and is usually as large or larger. The real moments on protactinium, and their order, may be quite different, or they may vanish.", "Protactinium has no stable isotope, so this crystal is radioactive.", "With spin–orbit coupling a gap in r²SCAN is usually too narrow, so it needn't be nearer the real one than the gap without.", "r²SCAN can choose the wrong magnetic order, or give one to a crystal that really has none."], "caution": "Some of these results are doubtful; see the notes after them.", "structure": {"cell": {"a": 16.084, "b": 4.09, "c": 9.019, "beta": 99.26}, "sites": [["K", "2a", 0, 0, 0], ["Li", "2c", 0, 0, 0.5], ["Li", "4i", 0.3489, 0, 0.2644], ["Pa", "4i", 0.3365, 0, 0.6684], ["S", "4i", 0.1622, 0, 0.5522], ["S", "4i", 0.1951, 0, 0.1537], ["S", "4i", 0.4996, 0, 0.7224]], "relaxed_in": "r²SCAN", "before_relaxation": {"source": "a calculated one from the Alexandria database", "space_group": "C2/m", "cell": {"a": 15.981, "b": 4.016, "c": 9.233, "beta": 99.45}, "sites": [["K", "2a", 0, 0, 0], ["Li", "2c", 0, 0, 0.5], ["Li", "4i", 0.3494, 0, 0.278], ["Pa", "4i", 0.334, 0, 0.6608], ["S", "4i", 0.1615, 0, 0.5514], ["S", "4i", 0.1961, 0, 0.1616], ["S", "4i", 0.4975, 0, 0.7192]]}}, "values": {"formation_energy_eV_per_atom": -1.68, "energy_above_hull_meV_per_atom": 77, "cohesive_energy_eV_per_atom": 4.69, "band_gap_eV": 0.47, "gap_is_direct": false, "least_direct_gap_eV": 0.54, "density_g_per_cm3": 4.05, "volume_Å3_per_atom": 24.4, "magnetic_order": "ferromagnetic", "kind_of_order_is_decided_in_this_method": false, "net_moment_μB_per_formula_unit": 2.0, "formation_energy_with_spin_orbit_eV_per_atom": -1.679, "band_gap_with_spin_orbit_eV": 0.35, "dimensions_of_bonding": 3, "is_polar": false, "nearest_neighbours_Å": {"Li–S": 2.42, "Pa–S": 2.59, "K–S": 3.22}, "neighbours": {"K": "6 S (2 at 3.22 and 4 at 3.23 Å) [KS₆ octahedron, angles 78 to 102°]", "Li1": "6 S (2 at 2.58 and 4 at 2.87 Å) [LiS₆ octahedron, uneven bonds]", "Li2": "4 S (1 at 2.42, 1 at 2.51 and 2 at 2.65 Å) [LiS₄, with angles of 95, 98, 101 and 160°]", "Pa": "6 S at 2.59 to 2.86 Å [PaS₆ octahedron, uneven bonds, angles 82 to 100°]", "S1": "3 Li (1 at 2.58 and 2 at 2.65 Å) and 3 Pa (1 at 2.83 and 2 at 2.86 Å)", "S2": "1 Li at 2.51 Å, 2 Pa at 2.70 Å and 1 K at 3.22 Å", "S3": "3 Li (1 at 2.42 and 2 at 2.87 Å), 1 Pa at 2.59 Å and 2 K at 3.23 Å"}, "shortest_distances_of_other_pairs_Å": {"Li–Li": 3.6, "Li–Pa": 3.68}, "lowest_mixture_of_other_formulas": [{"formula": "KLiPa2S5", "space_group": "I4/mcm", "share_of_atoms": 0.75, "formation_energy_eV_per_atom": -1.839, "structure_is_from": "Alexandria"}, {"formula": "Li2S", "space_group": "Fm-3m", "share_of_atoms": 0.25, "formation_energy_eV_per_atom": -1.511, "structure_is_from": "the Materials Project"}], "energy_above_that_mixture_meV_per_atom": 77}, "notes_on_the_results": {"notes": ["DFT reaches this structure both by itself and after a learned potential has taken the relaxation's first steps. No distortion of lower symmetry was looked for, except any that an order of spins or orbitals brings, so the crystal may be unstable against one.", "Through its 6 S, Li1 shares edges with 6 Li and 4 Pa, and corners with 2 Pa. Through its 4 S, Li2 shares edges with 2 Li and 3 Pa, and corners with 2 Li (Li–S–Li 101°) and 3 Pa. Through its 6 S, Pa shares edges with 5 Li and 4 Pa, and corners with 4 Li. That count leaves out K.", "The magnetic order is undecided, since the lowest states are too close to rank with confidence.", "The band gap is indirect, from a point near k = (0, 0.4, 0.5) to Γ. Both edges of the gap belong to the majority spin. The least direct gap within one spin lies at a point near k = (0.01, 0.3, −0.06). r²SCAN puts the filled 5f levels of protactinium too high and the empty ones too low, so the real gap may be much wider than r²SCAN's. Here k is in the reciprocal axes of the conventional cell.", "Spin–orbit coupling changes the gap by at most a third, and on average narrows the direct gaps by under a third of the least one, so the bands are taken not to be inverted by it.", "A run with spin–orbit coupling can settle in several states, so it was started both afresh and from the saved density of a run without the coupling. The start from the density gives the values with the coupling, since it ended 52 meV per Pa atom below the fresh start, which had a gap of 0.18 eV. These starts can't rule out a still lower state. Each run that read the density was on the DFT code, and its time includes a repeat of the run that saved it."]}, "run_times": {"relaxation_and_ground_state": ["The learned potential PET-MAD, first guess at the structure, which DFT may not use (12 atoms): 11 s on 4 vCPUs (AMD EPYC).", "r²SCAN single point, 4 runs (12 atoms): from 8 s (36 k-points, spin-polarised) to 21 s (48 k-points, spin-polarised, light settings) on 4 vCPUs, summing to 58 s.", "r²SCAN single point, 17 runs (spin-polarised): from 5 s (24 atoms, 24 k-points, light settings) to 61 s (48 atoms, 32 k-points, light settings) on 16 vCPUs, summing to 5.3 min.", "r²SCAN relaxation, 2 runs (12 atoms, spin-polarised): 23 s (36 k-points, 7 steps) and 45 s (80 k-points, 11 steps) on 16 vCPUs (Intel Xeon).", "r²SCAN single point (12 atoms, 48 k-points, spin-polarised, light settings): 70 s on 4 vCPUs (Intel Xeon).", "r²SCAN single point with band energies, 3 runs (12 atoms, spin-polarised): from 20 s (48 k-points, bands at 20 k-points) to 67 s (160 k-points, bands at 35 k-points) on 16 vCPUs (Intel Xeon), summing to 2.0 min.", "r²SCAN+SOC single point with band energies, 2 runs (12 atoms, 48 k-points): 17 s (with a search for the band edges over many further k-points) and 33 s (bands at 20 k-points) on 16 vCPUs (Intel Xeon).", "r²SCAN+SOC single point with band energies, 2 runs (12 atoms, 48 k-points): 7.5 min (bands at 20 k-points) and 19 min (with a search for the band edges over many further k-points) on 4 vCPUs (Intel Xeon).", "Together these used 4.4 vCPU-hours."]}}